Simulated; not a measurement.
{"formula": "MgFe2Al10", "space_group": "Cmcm", "property": "magnetic moments under pressure", "method": {"name": "r²SCAN, from cells of slightly less and more volume with the shape and atoms relaxed, at 0 K", "program": "dft", "known_error": "In our tests of r²SCAN on three strongly magnetic metals, the net moment's fall with pressure was within 12% of the measured one in two of them, but three times too small in YFe₂, and in 29 crystals whose d ln m/d ln V was 1 or more, another meta-GGA found no magnetic order in half, and typically differed by a factor of two in the rest."}, "notes": ["The remaining notes are on the crystal's structure and ground state.", "r²SCAN puts the magnetic metals Cr, Fe and Co too low in energy beside many of their compounds, so one that has been made can seem unstable, most of all where that element is among its competing phases.", "r²SCAN can give a metal moments that are too large, or that the real one lacks, and can choose the wrong order."], "structure": {"cell": {"a": 8.895, "b": 10.054, "c": 8.824}, "sites": [["Mg", "4c", 0, 0.1304, 0.25], ["Fe", "8d", 0.25, 0.25, 0], ["Al", "8e", 0.2305, 0, 0], ["Al", "8f", 0, 0.1474, 0.5943], ["Al", "8f", 0, 0.3723, 0.0407], ["Al", "8g", 0.1541, 0.6277, 0.25], ["Al", "8g", 0.2214, 0.3591, 0.25]], "relaxed_in": "r²SCAN", "starting_structure": "a calculated one from the Alexandria database"}, "values": {"log_moment_slope_with_log_volume": 6.46, "hydrostatic_bulk_modulus_GPa": 94.4}, "ground_state": {"method": "r²SCAN", "program": "dft", "energy_above_hull_meV_per_atom": 25, "magnetic_order": "antiferromagnetic"}, "notes_on_the_results": {"notes": ["With 2% less and more volume (steps of 0.02 in ln V), and the shape and atoms relaxed, in the same magnetic order, the pressure changes by +1.98 and −1.80 GPa, which is a bulk modulus of 94.4 GPa. Each 1% of volume changes a by 0.33%, b by 0.32% and c by 0.36%.", "The integral of the spin density's size, which is 0.25 μB per atom, changes by −13.37% when squeezed and by +12.48% when stretched, so d ln m/d ln V is 6.46."]}, "run_times": {"this_property": ["r²SCAN relaxation in a fixed cell, 6 runs (52 atoms, 120 k-points, spin-polarised): from 71 s to 3.5 min (both of those: 2 steps) on 16 vCPUs (Intel Xeon), summing to 12 min."]}}